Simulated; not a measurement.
{"formula": "Ga7Sn6", "space_group": "R-3m", "property": "Bader charges", "method": {"name": "r²SCAN, with Bader's analysis of the density", "program": "our DFT code", "known_error": "In our tests on over 100 crystals, our DFT code's and VASP's mean charges of an element differed by 0.01 e in the median, and by about 0.3 e at most, in perchlorates, where our DFT code's match a calculation with all the electrons."}, "notes": ["Sites are numbered by element in the order of the structure's list, and are given only where an element's atoms differ by 0.05 e or more.", "A Bader charge is not an oxidation state: in a salt it's usually smaller, and in an alloy it also counts how the atoms share the space.", "Our own script averages the atoms' charges, and gives any maximum of the density on a bond between two like atoms of a non-metal or metalloid to those atoms.", "Electrons between the atoms, as in an electride, count as an atom's unless the density has a maximum there.", "The values leave out spin–orbit coupling.", "The remaining notes are on the crystal's structure and ground state.", "r²SCAN puts grey tin, the reference for Sn, about 0.1 eV per atom too far below white tin, the metal (against the real difference in Mehl et al., arXiv:2010.07168). So a metal's formation energy can be about 0.1 eV too high for each Sn atom, as our fit to measured intermetallics also finds, with a wide scatter. That changes its energy above the hull only where elemental Sn is a competing phase."], "caution": "The crystal's structure or ground state is in some doubt; see the notes after the results.", "structure": {"cell": {"a": 5.79, "c": 30.578}, "sites": [["Ga", "3a", 0, 0, 0], ["Ga", "18h", 0.1724, 0.8276, 0.748], ["Sn", "6c", 0, 0, 0.1717], ["Sn", "6c", 0, 0, 0.3295], ["Sn", "6c", 0, 0, 0.4478]], "relaxed_in": "r²SCAN", "starting_structure": "a calculated one from the Alexandria database"}, "values": {"mean_charges_e": {"Ga": -0.03, "Sn": 0.04}, "charges_of_unlike_sites_e": {"Ga1": 0.05, "Ga2": -0.05}, "mean_basin_volumes_Å3": {"Ga": 19.3, "Sn": 26.8}}, "ground_state": {"method": "r²SCAN", "program": "our DFT code", "energy_above_hull_meV_per_atom": 205, "magnetic_order": "none"}, "notes_on_the_results": {"notes": ["The remaining notes are on the crystal's structure and ground state.", "The crystal's relaxation moved far from the starting structure."]}, "run_times": {"this_property": ["Our DFT code, r²SCAN single point with Bader charges (13 atoms, 392 k-points): 11 s on 16 vCPUs (AMD EPYC)."]}}